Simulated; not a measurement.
{"step": "CHC* → C2* + H*", "covered_by": "CO*, 8 in the cell, or 7.9 a nm²", "face": "Ru(0001)", "about": "Part of a network of reactions for the thermal atomic layer deposition of Ru on itself. The slab was cut from the crystal at rev-vdW-DF2's lattice (a = 2.711, c = 4.276 Å), and is 6.4 Å thick, with its lowest 50% of atoms held. In rev-vdW-DF2's tests of this slab with Cl, CO and an adatom, a finer k-mesh than the energies' moved an energy of adsorption by up to 0.01 eV (0.5%), a wider cell (where the site was the same) by 0.01 eV (0.6%), and more held layers by 0.07 eV (3.3%), where the percentages are of those energies' mean size.", "method": "Plane-wave PAW DFT in our DFT code. rev-vdW-DF2 made the structures and vibrations, from starts that learned potentials proposed, and r²SCAN+rVV10, optB88-vdW and RPBE are single points on those structures. optB88-vdW is close kin to rev-vdW-DF2, so their agreement shows little. RPBE has no dispersion, so it binds large fragments too weakly, to the slab and to each other. A star marks what is adsorbed. Energies are electronic, with no zero-point energy unless they say so. PET-MAD ran with D3 dispersion. The slab is Ru64, with its lowest 32 atoms held, in a cell of 1.02 nm² by 22.5 Å, with a dipole correction. Its k-mesh is 2×2 shifted for structures and 3×3 shifted for energies, which are extrapolated from a Gaussian smearing of 0.2 eV. Each energy had a search for lower electronic states. rev-vdW-DF2's also tested for a magnet, and the other methods have spin only where it found one. In a bond or a structure the slab's atoms are marked (s) and the layer's (l), and z is from the slab's highest atom under the layer alone. Atoms count as bonded within 1.22 times the sum of their covalent radii plus 0.1 Å, and hollows of different stacking aren't told apart. Wavenumbers are with the slab held still, so by the reduced mass the stretch of a bond to one of its atoms is too low, by up to about half where that atom is much the lighter. The layer is held still too, so the stretch of a heavy atom's bond to one of its light atoms can be several times too low. The layer's copies are spectators, and whatever the equation names is added to them. Every structure has that same count, which stay whole on the slab but are arranged anew, and its energy is taken against the layer alone, as its own search arranged it, which needn't be the lowest way. What is added can squeeze the spectators into the rest of a small cell, which can cost more than on a wide face at this coverage. Only a metal atom that is added, bare or in a complex, may bond to spectators, and not if one of its ligands is their like. Any other bond to one counts as another species, and so as another step. Whether such a layer would form, or last at a process's temperature, isn't tested here. Each reactant and product is at its lowest found, in a cell of its own with the whole layer.", "the_layer_alone_in_rev-vdW-DF2": {"copies_by_their_bonds": {"C to 1 Ru": 8}}, "search": "The learned potential PET-MAD began 18 scans and 40 guesses with the bonds half made, tried tops in 112 further arrangements of the spectators, and refined the lowest. DFT tried 3 of its lowest paths, and a lower one may exist. Moves between sites, of the spectators too, are taken to be faster than the step.", "known_errors": ["Against 15 barriers of small molecules on Ru, Rh, Ir and NiAl, derived from measurements (three are those of functionals that match molecular beams, one of them RPBE), the mean absolute error was 0.41 eV (46% of the mean size) in rev-vdW-DF2, 0.50 (55%) in r²SCAN+rVV10, 0.35 (39%) in optB88-vdW and 0.16 (18%) in RPBE. On average rev-vdW-DF2 put the 7 from the gas 0.56 eV (77%) too low, the 5 splittings on the surface 0.29 eV (31%) too low and the 3 recombinations 0.28 eV (22%) too high. In rev-vdW-DF2, 29 differences between them of over 0.2 eV (0.87 on average) were 58% off, and 86% had the right sign. So rev-vdW-DF2 missed our pass mark (0.2 eV and 25%, with differences under 50% off and 85% right in sign). RPBE met it. Trends between faces are barely tested. No measured case had a halogen, a precursor or a large ligand, or was on Mo or a silicide.", "That check is of clean faces. Among spectators only two values were checked, water's binding among O on Ru and CO's barrier to burning among O on Rh (with 0.44 of a layer, against the measured 0.5), and the mean absolute error was 0.18 eV (20% of the mean size) in rev-vdW-DF2, 0.33 (37%) in r²SCAN+rVV10, 0.18 (21%) in optB88-vdW and 0.27 (30%) in RPBE. These are too few for a pass.", "A lower arrangement may exist. A fragment that is no step's reactant has seldom had such a start.", "Of 161 random states and tops on covered faces, a search twice as long from another seed found one lower by over 0.1 eV for 29 (18%), by 1.12 eV at most, and only a higher one for 25. It found one for 1 of the 2 that had none.", "In 14 random cases with no spin in the narrower cells, VASP's r²SCAN+rVV10 gave the saddles' heights over their two ends within 0.008 eV of this program's on average (1.0% of their mean size), and 0.04 eV at worst."], "outcome": "The top is a saddle that was converged on DFT's forces, with a negative curvature along its mode. DFT relaxations from its two sides gave the structures before and after it. Those could stop at 0.05 eV/Å, so either may be a shelf and no true minimum.", "top_above_the_reactants_eV": {"covered": {"rev-vdW-DF2": 1.66, "r²SCAN+rVV10": 1.7, "optB88-vdW": 1.72, "RPBE": 1.72, "range": "0.06 eV, 4% of their mean size (0.06 eV without RPBE)"}, "clean": {"rev-vdW-DF2": 1.31, "r²SCAN+rVV10": 1.31, "optB88-vdW": 1.35, "RPBE": 1.37}}, "top_above_the_products_eV": {"covered": {"rev-vdW-DF2": 0.94, "r²SCAN+rVV10": 1.02, "optB88-vdW": 0.92, "RPBE": 0.92, "range": "0.10 eV, 11% of their mean size (0.10 eV without RPBE)"}, "clean": {"rev-vdW-DF2": 0.82, "r²SCAN+rVV10": 0.89, "optB88-vdW": 0.83, "RPBE": 0.82}}, "reaction_energy_eV": {"covered": {"rev-vdW-DF2": 0.72, "r²SCAN+rVV10": 0.69, "optB88-vdW": 0.8, "RPBE": 0.8, "range": "0.11 eV, 15% of their mean size (0.11 eV without RPBE)", "signs": "agree"}, "clean": {"rev-vdW-DF2": 0.48, "r²SCAN+rVV10": 0.42, "optB88-vdW": 0.52, "RPBE": 0.55}}, "rise_of_the_top_from_the_clean_face_eV": {"rev-vdW-DF2": 0.64, "r²SCAN+rVV10": 0.88, "optB88-vdW": 0.88, "RPBE": 1.5, "range": "0.86 eV, 88% of their mean size (0.24 eV without RPBE)", "signs": "agree"}, "rates": {"about": "By transition-state theory, at kT/h over the highest in free energy of the top and the two sides, with no tunnelling, diffusion or count of equivalent paths. Where two fragments meet, a constant is per site, and is to be multiplied by both coverages. The adsorbate's atoms vibrate harmonically on a rigid slab, with imaginary modes and those under 50 cm⁻¹ raised to that, which understates the entropy of what is loosely bound. They leave out the layer's own vibrations and the entropy of its arrangements.", "°C": [200, 300, 400], "forward": {"rev-vdW-DF2_zero_point_change_to_the_top_eV": -0.18, "rev-vdW-DF2_prefactor_over_the_top_at_300_°C_per_s": "1.3e+13", "log10_rate_constant_per_s": {"rev-vdW-DF2": [-2.7, 0.1, 2.1], "r²SCAN+rVV10": [-3.2, -0.3, 1.8], "optB88-vdW": [-3.3, -0.4, 1.7], "RPBE": [-3.3, -0.4, 1.7], "range": [0.6, 0.5, 0.4], "range_without_RPBE": [0.6, 0.5, 0.4]}}, "backward": {"rev-vdW-DF2_zero_point_change_to_the_top_eV": -0.07, "rev-vdW-DF2_prefactor_over_the_top_at_300_°C_per_s": "1.5e+13", "log10_rate_constant_per_s": {"rev-vdW-DF2": [3.8, 5.5, 6.7], "r²SCAN+rVV10": [3.0, 4.9, 6.2], "optB88-vdW": [4.1, 5.8, 6.9], "RPBE": [4.1, 5.8, 6.9], "range": [1.1, 0.9, 0.7], "range_without_RPBE": [1.1, 0.9, 0.7]}}}, "in_rev-vdW-DF2": {"apart": {"CHC*": "C to 3 Ru (×2)", "C2*": "C to 3 Ru (×2)", "H*": "H to 3 Ru"}, "along_the_path": {"before": {"eV_against_the_top_on_the_structures_mesh": -1.65, "parting_C2–H3_Å": 1.1, "bonded": "C to 3 Ru (×2)"}, "top": {"eV_against_the_top_on_the_structures_mesh": 0.0, "parting_C2–H3_Å": 1.46, "bonded": "C to 3 Ru (×2); H to 2 Ru"}, "after": {"eV_against_the_top_on_the_structures_mesh": -0.82, "parting_C2–H3_Å": 2.86, "bonded": "C to 3 Ru (×2); H to 3 Ru"}}, "at_the_top": {"bonds_to_the_slab_Å": {"C1–Ru(s)": [2.04, 2.1, 2.1], "C2–Ru(s)": [2.15, 2.19, 2.24], "H3–Ru(s)": [1.91, 1.97]}, "own_bonds_Å": {"C1–C2": 1.37}, "bader_charge_e": -0.8, "bader_charges_e": {"C1": -0.45, "C2": -0.38, "H3": 0.02}, "work_function_eV": {"the_layer_alone": 6.34, "with_it": 6.68}, "wavenumbers_cm-1": "994i 270 316 385 399 468 635 1139 1282", "to_the_nearest_spectators_Å": ["H3–C(l) 2.98", "C1–C(l) 3.22", "C1–C(l) 3.22"], "structure_Å": "C1 0.00 0.00 1.25; C2 -0.03 -1.36 1.43; H3 1.24 -2.05 1.21; Ru(s) -1.44 -0.70 -0.11; Ru(s) 1.46 -0.68 -0.10; Ru(s) 0.01 1.67 0.08; Ru(s) -0.01 -2.93 -0.03; C(l) 2.70 -4.64 1.41; C(l) -2.73 1.61 1.84; C(l) 2.72 1.62 1.83"}}, "run_times": ["a search for a fragment's layers with the learned potential PET-MAD (104 atoms): 2,716 s on 16 vCPUs (AMD EPYC).", "anneals by molecular dynamics, and relaxations with a learned potential, and not DFT (80 atoms): 136 s on one shared H100.", "relaxations with a learned potential, and not DFT (80 atoms): 2 s on one shared H100.", "rev-vdW-DF2 relaxation of a slab in our DFT code, 4 runs (80 atoms): 74 to 128 s each on 16 vCPUs (AMD EPYC).", "rev-vdW-DF2 single point on a slab in our DFT code, with a search for lower electronic states, 3 runs (80 to 83 atoms): 24 to 717 s each on 16 vCPUs (AMD EPYC, Intel Xeon).", "a search for a fragment's poses with the learned potential PET-MAD (67 atoms): 72 s on 16 vCPUs (AMD EPYC).", "a search for a step's saddles with the learned potential PET-MAD, 2 runs (67 to 83 atoms): 527 to 869 s each on 16 vCPUs (AMD EPYC, Intel Xeon).", "a search for a fragment's poses among spectators with the learned potential PET-MAD (83 atoms): 243 s on 16 vCPUs (Intel Xeon).", "rev-vdW-DF2 search for a saddle and its ends in our DFT code, with the learned potential PET-MAD choosing the steps (83 atoms): 696 s on 16 vCPUs (AMD EPYC).", "r²SCAN+rVV10 single point on a slab in our DFT code, with a search for lower electronic states, 2 runs (80 to 83 atoms): 116 to 194 s each on 16 vCPUs (AMD EPYC).", "optB88-vdW single point on a slab in our DFT code, with a search for lower electronic states, 2 runs (80 to 83 atoms): 41 to 54 s each on 16 vCPUs (AMD EPYC).", "RPBE single point on a slab in our DFT code, with a search for lower electronic states, 2 runs (80 to 83 atoms): 36 to 84 s each on 16 vCPUs (AMD EPYC, Intel Xeon).", "rev-vdW-DF2 force constants of an adsorbate by finite differences in our DFT code (83 atoms): 854 s on 16 vCPUs (Intel Xeon)."]}